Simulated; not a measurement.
{"material": "amorphous Mg₀.₆Ti₀.₄O₁.₄ on Si", "family": "amorphous insulators on silicon, germanium and other cubic channels", "design": {"channel": "Si", "host": "Mg", "guest": "Ti", "share": 0.4, "nitrogen": 0}, "what": "one cell of amorphous Mg₀.₆Ti₀.₄O₁.₄", "formula": "Mg30Ti20O70", "method": "Quenched from the melt with the learned potential PET-MAD, which also gave the vibrations, and relaxed with its cell in r²SCAN (our DFT code). The gap with vibrations is from one snapshot, so its difference from the gap at rest is noisy. A gap is at Γ. It passes over one filled level for every 20 anions, and up to as many empty ones that are spread over fewer than ten atoms. The optical permittivity is from r²SCAN in VASP.", "check_against_measurements": {"summary": "This method failed its check, against internal photoemission from one group on 12 channels and photoemission from seven groups on silicon. Between channels, a change in the insulator's conduction edge over the channel's valence edge was 0.68 eV off (root mean square), where 0.5 was allowed and predicting no change gives 0.70. A change of insulator was 0.69 eV off for electrons, against 0.64, and 0.87 for holes, against 0.92. Without silica, both were about twice as far off as predicting no change. Against internal photoemission, the conduction edges of insulators other than silica lay 0.5 eV too low on silicon, on average, and 0.5 eV too high on germanium. Barriers for holes were 0.7 eV too high on average, and Al₂O₃'s and HfO₂'s on silicon 0.9 to 2.3 eV too high. Nine of the alloy channels weren't compared, SiGe among them. The channel's gap, which the barrier for electrons subtracts, is unchecked, as are the density, the permittivity and the bonds.", "properties": {}}, "caveats": ["By our own rule, a cell is partly crystallised if its cations' strongest Bragg peak is over half a perfect crystal's. Glassy ones have 0.15 to 0.4 of it, and some lie between.", "The hybrid's gaps of these glasses can miss those of real films by about 2 eV either way. Silica's is 9.9 eV against a measured 8.9 (Afanas'ev and Stesmans, 2000)."], "quench_ps": 14.1, "partly_crystallised": false, "density_g_cm3": 3.194, "optical_permittivity_zz": 3.503, "gap_ev": {"r2scan": 3.691, "hse06": 4.853, "dielectric_dependent_pbe0": 5.985, "dielectric_dependent_pbe0_with_vibrations": 6.062}, "cations": {"Mg": {"anions_around": 4.833, "median_bond_angstrom": 2.041}, "Ti": {"anions_around": 5.05, "median_bond_angstrom": 1.905}}, "largest_force_left_ev_angstrom": 0.032, "structure_from_learned_potential": {"lattice_angstrom": [[11.4, 0.0, 0.0], [0.0, 11.4, 0.0], [0.0, 0.0, 11.4]], "sites_fractional": [["O", 0.0946, 0.8699, 0.6732], ["O", 0.5861, 0.7078, 0.6217], ["O", 0.8558, 0.1586, 0.1143], ["O", 0.8726, 0.9283, 0.0382], ["Mg", 0.8235, 0.3272, 0.5725], ["O", 0.3032, 0.4654, 0.3963], ["Mg", 0.3636, 0.5789, 0.7743], ["O", 0.1665, 0.3109, 0.5107], ["Mg", 0.0447, 0.8819, 0.033], ["O", 0.1236, 0.5931, 0.0346], ["O", 0.5754, 0.1285, 0.3977], ["O", 0.5602, 0.1375, 0.9722], ["Mg", 0.19, 0.0619, 0.8373], ["O", 0.3102, 0.9462, 0.7887], ["Mg", 0.3275, 0.6115, 0.4675], ["O", 0.3089, 0.4688, 0.9003], ["Mg", 0.6641, 0.2738, 0.3649], ["Mg", 0.7881, 0.5442, 0.146], ["Mg", 0.1791, 0.7238, 0.645], ["Mg", 0.4116, 0.1059, 0.3453], ["Ti", 0.6415, 0.2274, 0.847], ["Ti", 0.0579, 0.532, 0.1593], ["Ti", 0.245, 0.2189, 0.6131], ["Mg", 0.0983, 0.627, 0.872], ["O", 0.2471, 0.3357, 0.7207], ["Mg", 0.5919, 0.7873, 0.7737], ["Ti", 0.115, 0.0543, 0.3143], ["O", 0.34, 0.2555, 0.3134], ["Mg", 0.9164, 0.1564, 0.4272], ["O", 0.9465, 0.2398, 0.8774], ["O", 0.0831, 0.5286, 0.4637], ["Mg", 0.0014, 0.2415, 0.7231], ["O", 0.686, 0.8345, 0.9162], ["O", 0.0529, 0.2087, 0.3023], ["Ti", 0.568, 0.3797, 0.0883], ["O", 0.6817, 0.2421, 0.6842], ["Ti", 0.6337, 0.5631, 0.6861], ["Mg", 0.1822, 0.3346, 0.337], ["O", 0.9504, 0.6142, 0.2725], ["O", 0.2712, 0.5625, 0.6215], ["O", 0.2196, 0.8296, 0.0175], ["O", 0.7126, 0.6013, 0.2878], ["Ti", 0.9082, 0.5443, 0.7051], ["Mg", 0.7651, 0.0777, 0.6771], ["O", 0.6498, 0.9739, 0.1064], ["O", 0.8287, 0.3021, 0.395], ["O", 0.5847, 0.7599, 0.1276], ["O", 0.1341, 0.1254, 0.684], ["O", 0.0426, 0.9918, 0.8893], ["O", 0.2611, 0.0234, 0.3738], ["O", 0.5027, 0.4813, 0.6898], ["Mg", 0.8195, 0.6823, 0.8827], ["Ti", 0.1396, 0.4632, 0.5984], ["O", 0.6934, 0.9718, 0.5555], ["O", 0.7357, 0.0868, 0.859], ["O", 0.354, 0.8271, 0.2295], ["O", 0.453, 0.7198, 0.8541], ["O", 0.9029, 0.1648, 0.6003], ["O", 0.9424, 0.746, 0.4568], ["Ti", 0.5978, 0.9784, 0.9213], ["Ti", 0.751, 0.8265, 0.0816], ["Mg", 0.6852, 0.1433, 0.1083], ["Ti", 0.9895, 0.8741, 0.7881], ["O", 0.5424, 0.3586, 0.4584], ["Ti", 0.5009, 0.9083, 0.1653], ["O", 0.6259, 0.5248, 0.0713], ["Mg", 0.4249, 0.9932, 0.659], ["O", 0.4726, 0.6689, 0.3941], ["O", 0.8797, 0.9433, 0.6931], ["O", 0.9844, 0.3964, 0.6459], ["O", 0.4535, 0.918, 0.9931], ["O", 0.9872, 0.758, 0.8974], ["O", 0.7659, 0.4825, 0.63], ["O", 0.2385, 0.7104, 0.8096], ["Ti", 0.3285, 0.8245, 0.8865], ["O", 0.2786, 0.1807, 0.923], ["Mg", 0.3099, 0.8626, 0.3985], ["Mg", 0.3105, 0.467, 0.0808], ["Mg", 0.5219, 0.305, 0.6255], ["Ti", 0.815, 0.7112, 0.3362], ["O", 0.4379, 0.0554, 0.1829], ["O", 0.6429, 0.2876, 0.1929], ["O", 0.4729, 0.4549, 0.2144], ["Mg", 0.5568, 0.6609, 0.9828], ["Ti", 0.4249, 0.3825, 0.3511], ["O", 0.3768, 0.6305, 0.0917], ["Mg", 0.8759, 0.3699, 0.954], ["O", 0.7994, 0.0622, 0.3366], ["Mg", 0.885, 0.0011, 0.1989], ["O", 0.3912, 0.1582, 0.5972], ["O", 0.8126, 0.8363, 0.2394], ["O", 0.6943, 0.3332, 0.9523], ["Mg", 0.8975, 0.0947, 0.9536], ["Ti", 0.3451, 0.3169, 0.8658], ["O", 0.4263, 0.8719, 0.5322], ["Mg", 0.5449, 0.6196, 0.2304], ["O", 0.85, 0.6982, 0.7033], ["O", 0.4223, 0.325, 0.032], ["Ti", 0.2661, 0.7292, 0.1402], ["O", 0.1594, 0.6665, 0.2472], ["O", 0.9024, 0.5196, 0.8593], ["Ti", 0.067, 0.6702, 0.3915], ["O", 0.5517, 0.9581, 0.7708], ["Mg", 0.0205, 0.0171, 0.6015], ["O", 0.061, 0.9683, 0.1916], ["O", 0.485, 0.274, 0.7997], ["O", 0.0685, 0.591, 0.6969], ["Mg", 0.401, 0.1418, 0.042], ["O", 0.9192, 0.4313, 0.1191], ["Mg", 0.8197, 0.8205, 0.5796], ["Mg", 0.9064, 0.2844, 0.2229], ["O", 0.5561, 0.8973, 0.3345], ["O", 0.6581, 0.6183, 0.8324], ["O", 0.2038, 0.74, 0.4657], ["Ti", 0.6687, 0.0021, 0.4026], ["O", 0.81, 0.6829, 0.0521], ["O", 0.0228, 0.015, 0.4344], ["O", 0.7158, 0.7734, 0.4497], ["O", 0.1676, 0.4235, 0.1881], ["Ti", 0.5483, 0.7806, 0.4734]]}, "structure_after_r2scan": {"lattice_angstrom": [[11.112, -0.109, 0.045], [-0.109, 11.539, -0.034], [0.045, -0.034, 11.378]], "sites_fractional": [["O", 0.0796, 0.8645, 0.6763], ["O", 0.6223, 0.7154, 0.6179], ["O", 0.843, 0.1563, 0.1293], ["O", 0.8742, 0.9357, 0.0406], ["Mg", 0.8248, 0.3189, 0.5788], ["O", 0.3086, 0.4508, 0.4031], ["Mg", 0.3621, 0.5806, 0.7698], ["O", 0.1616, 0.3021, 0.5061], ["Mg", 0.0452, 0.8865, 0.0299], ["O", 0.1248, 0.6018, 0.0409], ["O", 0.5983, 0.1261, 0.3222], ["O", 0.5589, 0.1388, 0.9751], ["Mg", 0.1924, 0.0571, 0.8322], ["O", 0.3144, 0.9456, 0.7834], ["Mg", 0.317, 0.6063, 0.4542], ["O", 0.3024, 0.4703, 0.8974], ["Mg", 0.6736, 0.2761, 0.3614], ["Mg", 0.7915, 0.5541, 0.1627], ["Mg", 0.177, 0.7265, 0.6435], ["Mg", 0.4215, 0.1011, 0.327], ["Ti", 0.6421, 0.2314, 0.8513], ["Ti", 0.0604, 0.5321, 0.1645], ["Ti", 0.2444, 0.2146, 0.6078], ["Mg", 0.0953, 0.627, 0.8748], ["O", 0.2494, 0.3375, 0.7109], ["Mg", 0.5988, 0.7903, 0.7746], ["Ti", 0.1267, 0.0516, 0.3146], ["O", 0.3463, 0.2502, 0.3009], ["Mg", 0.9304, 0.1564, 0.4332], ["O", 0.9474, 0.2434, 0.89], ["O", 0.0843, 0.5221, 0.4593], ["Mg", 0.9997, 0.234, 0.733], ["O", 0.6931, 0.8362, 0.9163], ["O", 0.0602, 0.2021, 0.2974], ["Ti", 0.5755, 0.3895, 0.0834], ["O", 0.684, 0.2453, 0.6902], ["Ti", 0.6419, 0.5657, 0.6896], ["Mg", 0.1861, 0.328, 0.3325], ["O", 0.946, 0.6242, 0.2687], ["O", 0.2737, 0.5614, 0.6149], ["O", 0.2166, 0.8267, 0.0113], ["O", 0.7051, 0.6179, 0.3029], ["Ti", 0.914, 0.5317, 0.7131], ["Mg", 0.7509, 0.0732, 0.6763], ["O", 0.6456, 0.9723, 0.1055], ["O", 0.8394, 0.2971, 0.3999], ["O", 0.5825, 0.7628, 0.1293], ["O", 0.1337, 0.1221, 0.6841], ["O", 0.0347, 0.9937, 0.8814], ["O", 0.2745, 0.0186, 0.3745], ["O", 0.5046, 0.4879, 0.6839], ["Mg", 0.8223, 0.6708, 0.8917], ["Ti", 0.1455, 0.4561, 0.5968], ["O", 0.6293, 0.0283, 0.5512], ["O", 0.7383, 0.0907, 0.8599], ["O", 0.3451, 0.8202, 0.2198], ["O", 0.4552, 0.7194, 0.8441], ["O", 0.9005, 0.1562, 0.607], ["O", 0.9312, 0.7312, 0.466], ["Ti", 0.6073, 0.9844, 0.9229], ["Ti", 0.7506, 0.829, 0.0799], ["Mg", 0.6637, 0.1389, 0.1467], ["Ti", 0.971, 0.8726, 0.7902], ["O", 0.5483, 0.3456, 0.4561], ["Ti", 0.4862, 0.9048, 0.1522], ["O", 0.6286, 0.5357, 0.0781], ["Mg", 0.4525, 0.0006, 0.6445], ["O", 0.4664, 0.6739, 0.3926], ["O", 0.8535, 0.9285, 0.6848], ["O", 0.9873, 0.3869, 0.6529], ["O", 0.4552, 0.9063, 0.9866], ["O", 0.9856, 0.7604, 0.8998], ["O", 0.7681, 0.4744, 0.6364], ["O", 0.2362, 0.7086, 0.8049], ["Ti", 0.3298, 0.8249, 0.8786], ["O", 0.2717, 0.1853, 0.9182], ["Mg", 0.3212, 0.8586, 0.3934], ["Mg", 0.3163, 0.4653, 0.0818], ["Mg", 0.5234, 0.3088, 0.6269], ["Ti", 0.8137, 0.728, 0.3395], ["O", 0.4224, 0.0503, 0.1644], ["O", 0.653, 0.3106, 0.192], ["O", 0.4653, 0.4613, 0.2121], ["Mg", 0.5484, 0.6634, 0.9839], ["Ti", 0.4318, 0.3763, 0.3459], ["O", 0.3776, 0.6317, 0.0792], ["Mg", 0.8785, 0.3742, 0.9633], ["O", 0.816, 0.0455, 0.3597], ["Mg", 0.8879, 0.0042, 0.2045], ["O", 0.3959, 0.1617, 0.5935], ["O", 0.8173, 0.8427, 0.237], ["O", 0.694, 0.3445, 0.9503], ["Mg", 0.8913, 0.1005, 0.9645], ["Ti", 0.3396, 0.3213, 0.8619], ["O", 0.4219, 0.8545, 0.5481], ["Mg", 0.5388, 0.6249, 0.2306], ["O", 0.8542, 0.6823, 0.714], ["O", 0.4234, 0.3313, 0.0284], ["Ti", 0.2572, 0.7199, 0.1287], ["O", 0.1684, 0.6499, 0.255], ["O", 0.9175, 0.5184, 0.8709], ["Ti", 0.0637, 0.6622, 0.3948], ["O", 0.5621, 0.9582, 0.7722], ["Mg", 0.0108, 0.0106, 0.6044], ["O", 0.0672, 0.9664, 0.1927], ["O", 0.4849, 0.2793, 0.8006], ["O", 0.072, 0.584, 0.6935], ["Mg", 0.3944, 0.1571, 0.0398], ["O", 0.9173, 0.4335, 0.1294], ["Mg", 0.8111, 0.788, 0.5889], ["Mg", 0.9108, 0.2825, 0.2262], ["O", 0.5277, 0.9053, 0.3438], ["O", 0.6573, 0.6139, 0.8395], ["O", 0.199, 0.7394, 0.4641], ["Ti", 0.6667, 0.0004, 0.4012], ["O", 0.812, 0.6865, 0.0595], ["O", 0.0388, 0.0175, 0.4401], ["O", 0.7157, 0.8245, 0.4455], ["O", 0.1685, 0.4212, 0.1856], ["Ti", 0.5451, 0.7848, 0.4743]]}, "run_times": ["r²SCAN and HSE06 on the channel's crystal in our DFT code (8 atoms): 26 s on 16 vCPUs (Intel Xeon).", "melt, quench and vibrations of the glass with PET-MAD, 6 runs (120 atoms): 4,976 to 8,808 s each on 4 vCPUs (AMD EPYC).", "r²SCAN relaxation of the glass in our DFT code, 6 runs (120 atoms): 245 to 860 s each on 16 vCPUs (AMD EPYC, Intel Xeon).", "levels of the glass in our DFT code, once with HSE06 and twice with dielectric-dependent PBE0, 6 runs (120 atoms): 356 to 1,437 s each on 16 vCPUs (AMD EPYC, Intel Xeon).", "melt and quench of the insulator on the channel with PET-MAD, 10 runs (236 atoms): 998 to 1,651 s each on 16 vCPUs (AMD EPYC, Intel Xeon).", "r²SCAN relaxation of the stack in our DFT code, 10 runs (236 atoms): 162 to 454 s each on 16 vCPUs (Intel Xeon)."]}